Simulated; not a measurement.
{"formula": "Cs4Rb3NaH8", "space_group": "R-3m", "property": "refractive index and optical absorption", "method": {"name": "r²SCAN+rVV10 by independent particles, moved to HSE06's gap, without excitons, local fields, phonons or spin–orbit coupling", "program": "dft", "known_error": "In our tests on 54 crystals with direct gaps over 1.2 eV, it missed the refractive index measured below the gap by 3% on average, while Abbe numbers were about a quarter too high, and absorption near the edge was often only half the measured."}, "notes": ["The onsets share the error of HSE06's gap. In our tests on 150 semiconductors to which it gave 1 to 4 eV, HSE06 missed the measured gap by 0.3 eV on average, and was up to about 1 eV too narrow in ionic ones.", "The remaining notes are on the crystal's structure and ground state.", "The gap in r²SCAN+rVV10 is typically 20 to 30% too narrow, by our tests."], "values": {"refractive_index_at_long_wavelengths": 1.69, "electronic_permittivity": 2.85, "refractive_index_at_589_nm": 1.75, "birefringence_at_long_wavelengths": 0.003, "birefringence_at_589_nm": 0.003, "abbe_number": 14, "onset_of_direct_absorption_at_1_per_μm_eV": 3.19, "onset_above_band_gap_eV": 0.29, "onset_of_direct_absorption_at_10_per_μm_eV": 3.91, "direct_absorption_at_589_nm_per_μm": 0, "efficiency_of_an_ideal_solar_cell_0.5_μm_thick_by_direct_absorption_percent": 2.7}, "structure": {"cell": {"a": 8.422, "c": 21.054}, "sites": [["Cs", "3a", 0, 0, 0], ["Cs", "9e", 0.5, 0, 0], ["Rb", "9d", 0.5, 0, 0.5], ["Na", "3b", 0, 0, 0.5], ["H", "6c", 0, 0, 0.2443], ["H", "18h", 0.158, 0.842, 0.574]], "relaxed_in": "r²SCAN+rVV10", "starting_structure": "a calculated one from the Alexandria database"}, "ground_state": {"method": "r²SCAN+rVV10", "program": "dft", "energy_above_hull_meV_per_atom": 42, "magnetic_order": "none"}, "notes_on_the_results": {"notes": ["Every transition is moved up by 0.63 eV, which makes the least direct gap 2.90 eV, as in HSE06. That is also its band gap. The calculated cell is nearly 4 copies of a smaller one, whose bands it folds together, so the least direct gap here may be an indirect gap of that smaller cell.", "The transition across r²SCAN+rVV10's least direct gap, at Γ in this cell's folded zone, is forbidden or nearly so: its Kane energy 2|p|²/m is under 0.01 eV. The first transition at that point whose mean Kane energy is 1 eV or more lies 0.59 eV higher.", "The polarisations' onsets lie close together: their spread, from where one reaches 1 per μm to where all do, is 0.08 eV.", "Up to 10 eV, the mean ε₂, smoothed by 0.1 eV, has peaks of 2.7 at 5.5 eV and 3.3 at 7.7 eV.", "Sunlight (AM1.5G) offers 2.4 mA/cm² above the band gap of 2.90 eV, of which a film 500 nm thick on a mirror, with no reflection at its front, absorbs 1.1. With only the radiative loss of a perfect absorber with that gap, a film's efficiency would be 2.7%."]}, "run_times": {"this_property": ["HSE06 single point with band energies (16 atoms, 3×3×3 k-mesh, bands at 3 k-points): 21 s on 16 vCPUs (Intel Xeon).", "r²SCAN+rVV10 single point with independent-particle optics (16 atoms, 50 k-points, 118 bands, k·p interpolation between the k-points): 73 s on 4 vCPUs (Intel Xeon).", "r²SCAN+rVV10 single point with independent-particle optics (16 atoms, 50 k-points, 1 k-point for the optics, 29 empty bands): 52 s on 4 vCPUs (Intel Xeon).", "Together these used 14 vCPU-minutes."]}}